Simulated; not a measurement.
{"formula": "Cu2ZnSnSe3S", "space_group": "P1", "property": "point defect", "of": {"defect": "Li on Zn's site"}, "method": {"name": "HSE06 supercell at one k-point, with the atoms held where r²SCAN left them after a search in PBEsol, and corrected for its size", "program": "VASP 6.6.1, with our DFT code for the band gap and the permittivities, and pydefect 0.10.1 for the correction"}, "notes": ["Only the nearest neighbours are listed, so longer bonds may be left out.", "A shallow level's depth isn't the hybrid's own, since the model takes its mass and permittivity from the study in r²SCAN.", "The remaining notes are on the crystal's structure and ground state.", "r²SCAN puts Cu's and Ag's filled d levels too high, so such a compound's gap is typically 0.6 to 1.1 eV too narrow, and can close."], "caution": "Some of these results are doubtful; see the notes after them.", "values": {"host_band_gap_eV": 0.91, "stable_charges": [0, -1], "transition_levels": [{"charges": "0/-1", "above_valence_band_eV": 0.03, "below_conduction_band_eV": 0.87, "kind": "shallow acceptor"}]}, "structure": {"cell": {"a": 5.625, "b": 5.627, "c": 6.872, "alpha": 114.05, "beta": 113.9, "gamma": 90.16}, "sites": [["Cu", "1a", 0, 0, 0], ["Cu", "1a", 0.2953, 0.7635, 0.5282], ["Zn", "1a", 0.5277, 0.4827, 0.0084], ["Sn", "1a", 0.7702, 0.2402, 0.5157], ["Se", "1a", 0.1623, 0.6411, 0.7755], ["Se", "1a", 0.3739, 0.373, 0.2542], ["Se", "1a", 0.9134, 0.8537, 0.2547], ["S", "1a", 0.6448, 0.1129, 0.7714]], "relaxed_in": "r²SCAN", "starting_structure": "a calculated one from the Materials Project"}, "ground_state": {"method": "r²SCAN", "program": "our DFT code", "energy_above_hull_meV_per_atom": 16, "magnetic_order": "none"}, "notes_on_the_results": {"notes": ["Charges from +1 to −1 were calculated, in a supercell of 48 atoms whose images lie 10.5 Å apart. There, at one mean-value k-point, away from Γ, VASP relaxed ten defect structures with PBEsol, and then, with r²SCAN, the best at each charge that the defect held. A relaxation stops, often at its first step in the second functional, once it is predicted to gain under 4 meV more in the first or 8 meV in the second, and that gain is counted. One that runs out of steps may have up to 50 meV left. The size correction (after Kumagai and Oba) uses a static permittivity of 12.4 to 13.3 by axis, from our DFT code's perturbation theory with r²SCAN. That functional gives this crystal a direct gap of only 0.19 eV, so the permittivity is a rough one, from a coarse k-mesh that avoids the points of high symmetry.", "VASP then ran HSE06 on two of the defect's structures and on the perfect cell, with the atoms held. Those are the states that were stable in r²SCAN or might become so, and the hybrid hasn't tested any other charge. The valence-band top is the perfect cell's highest level, moved by r²SCAN's step from its k-point to the true top, and the gap of 0.9 eV is HSE06's by our DFT code. These values leave out spin–orbit coupling, which narrows the ground state's gap by 0.02 eV.", "As the Fermi level rises through the gap, the defect's charge goes from 0 to −1. (0/−1) is shallow: no deeper state of its hole was found, and a hydrogen-like model with a calculated band mass of 0.4 free-electron masses binds it by roughly 0.033 eV. No positive state was found to be stable in the gap.", "Counting from the valence-band top, the study from r²SCAN's energies, in the same gap, has (0/−1) shallow, about 0.033 eV from the valence-band top by a hydrogen-like model.", "At a charge of −1, it has 1 S at 2.37 Å and 3 Se at 2.50 Å, where Zn had 1 S at 2.35 Å and 3 Se at 2.46 Å.", "In HSE06 some of the charge is in a band at a charge of 0, so that state is left out.", "At a charge of −1 at least one starting structure didn't settle, or rearranged the whole cell, and is left out.", "These further numbers aren't settled. A state at a charge of 0 isn't counted, since some of the charge is in a band. If it is counted, then by HSE06's own states, at 0 and −1, (0/−1) lies 0.08 eV above the valence-band top. The energy of so spread a hole depends on the cell. At its one k-point, the perfect crystal's highest filled level lies 0.20 eV below the valence-band top, and the hole gains up to 0.12 eV by exchange with itself."], "on_the_method": {"known_error": "Only two deep acceptors' levels were checked, which were 0.06 and 0.13 eV deeper than measured."}}, "run_times": {"this_property": ["Our DFT code, r²SCAN single point (8 atoms, 4×4×4 k-mesh): 30 s on 4 vCPUs (Intel Xeon Platinum 8124M).", "Our DFT code, HSE06 single point with band energies, 2 runs (8 atoms, 100 k-points): 83 s (bands at 2 k-points) and 3.5 min (bands at 7 k-points) on 16 vCPUs.", "Our DFT code, HSE06 single point (8 atoms, 100 k-points): 2.8 min on 16 vCPUs (AMD EPYC).", "Our DFT code, r²SCAN single point with band energies (8 atoms, 5×5×5 k-mesh, bands at 4 k-points): 17 s on 4 vCPUs (Intel Xeon 6975P-C).", "Our DFT code, r²SCAN DFPT permittivity and Born charges with their ground state (8 atoms, 4×4×4 k-mesh): 10 min on 4 vCPUs (AMD EPYC 9R45).", "Our DFT code, r²SCAN DFPT Γ-point phonons with their ground state (8 atoms, 4×4×4 k-mesh): 4.3 min on 4 vCPUs (Intel Xeon 6975P-C).", "pydefect, finite-size charge corrections, 10 runs: 2 to 4 s each on 4 vCPUs, summing to 23 s.", "Its runs, timed or not, include those on the perfect crystal, and the semilocal search for the defect's structures."]}}